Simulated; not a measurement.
{"formula": "InBO2", "space_group": "P4_1", "property": "elastic stiffness", "method": {"name": "r²SCAN, from the stresses under strains of about 1% with the atoms relaxed, at 0 K", "program": "dft", "known_error": "In our tests of r²SCAN on semiconductors and insulators without moments, the bulk modulus was typically 6% from the measured one (167 crystals), and the shear modulus 4%, mostly too high (57)."}, "notes": ["The constants are the independent ones, in Voigt's notation, with x along a and y in the plane of a and b.", "The first three moduli are a polycrystal's, as Hill's means of Reuss's and Voigt's bounds, and they give the sound speeds and the Debye temperature. The hydrostatic bulk modulus is a single crystal's, in the limit of zero pressure. The minimum conductivity is Cahill's estimate of what vibrations alone would carry in the same solid fully disordered, at high temperature, and isn't the crystal's.", "An elastically stable crystal can still have unstable vibrations.", "The remaining notes are on the crystal's structure and ground state.", "The gap of an oxide of Zn, Cd, In or tetravalent Sn in r²SCAN is often half the real one."], "caution": "Some of these results are doubtful; see the notes after them.", "values": {"bulk_modulus_GPa": 22.8, "shear_modulus_GPa": 14.5, "young_modulus_GPa": 35.9, "poisson_ratio": 0.24, "elastically_stable": true, "elastic_constants_GPa": {"C11": 24.8, "C12": 11.4, "C13": 21.6, "C33": 90.6, "C44": 21.0, "C66": 13.4, "C16": -2.7}, "density_g_per_cm3": 4.3, "hydrostatic_bulk_modulus_GPa": 17.9, "bulk_modulus_bounds_GPa": [17.9, 27.7], "shear_modulus_bounds_GPa": [12.2, 16.8], "universal_anisotropy_index": 2.4, "bulk_over_shear_modulus": 1.57, "young_moduli_along_x_y_z_GPa": [16.7, 16.7, 64.8], "linear_compressibilities_along_x_y_z_per_TPa": [29.4, 29.4, -2.98], "longitudinal_sound_speed_km_per_s": 3.13, "transverse_sound_speed_km_per_s": 1.84, "mean_sound_speed_km_per_s": 2.04, "debye_temperature_K": 245, "minimum_lattice_thermal_conductivity_W_per_m_K": 0.62}, "structure": {"cell": {"a": 7.296, "c": 9.144}, "sites": [["In", "4a", -0.0103, 0.252, 0], ["In", "4a", 0.2304, 0.2884, 0.336], ["B", "4a", 0.1357, 0.4655, 0.7729], ["B", "4a", 0.394, 0.5399, 0.6053], ["O", "4a", 0.0436, 0.5437, 0.3105], ["O", "4a", 0.1957, 0.5049, 0.6336], ["O", "4a", 0.2628, 0.427, 0.8813], ["O", "4a", 0.4311, 0.4919, 0.4537]], "relaxed_in": "r²SCAN", "starting_structure": "a calculated one from the Alexandria database"}, "ground_state": {"method": "r²SCAN", "program": "dft", "energy_above_hull_meV_per_atom": 76, "magnetic_order": "none"}, "notes_on_the_results": {"notes": ["The crystal is so anisotropic that its polycrystal's moduli are only a rough guide.", "The remaining notes are on the crystal's structure and ground state.", "The crystal's relaxation moved far from the starting structure."]}, "run_times": {"this_property": ["r²SCAN relaxation in a fixed cell for the elastic constants, 5 runs (32 atoms, 36 k-points): from 14 s (4 steps) to 67 s (8 steps) on 16 vCPUs (AMD EPYC), summing to 4.3 min."]}}